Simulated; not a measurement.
{"formula": "Cu6Au2Al", "space_group": "C2/m", "property": "electric field gradients and quadrupole couplings", "method": {"name": "r²SCAN", "program": "dft", "known_error": "These runs use's own PAW data, which differ from the ground state's."}, "notes": ["The gradients are for atoms at rest. Vzz is the tensor's principal value of largest size. A coupling is the size of eQVzz/h, for the isotope's tabulated quadrupole moment Q (Stone, IAEA, INDC(NDS)-0833, 2021). A site's number counts its element's sites in the structure's order.", "Spin–orbit coupling is left out, which can move the gradients at and beside Au. In our tests it moved some heavy elements' by next to nothing, and Bi's in Bi₂Se₃ by over half."], "caution": "Some of these results are doubtful; see the notes after them.", "values": {"sites": {"Cu1": {"Vzz_1e21_V_per_m2": -1.82, "asymmetry": 0.23, "isotope": "63Cu", "quadrupole_coupling_size_MHz": 9.66, "highest_NQR_line_MHz": 4.87}, "Cu2": {"Vzz_1e21_V_per_m2": 1.65, "asymmetry": 0.2, "isotope": "63Cu", "quadrupole_coupling_size_MHz": 8.8, "highest_NQR_line_MHz": 4.43}, "Au": {"Vzz_1e21_V_per_m2": 8.53, "asymmetry": 0.72, "Vzz_axis": "at 80° to its shortest bond (to Cu)", "isotope": "197Au", "quadrupole_coupling_size_MHz": 113, "highest_NQR_line_MHz": 61.1}, "Al": {"Vzz_1e21_V_per_m2": 0.67, "asymmetry": 0.47, "isotope": "27Al", "quadrupole_coupling_size_MHz": 2.38, "highest_NQR_line_MHz": 0.686}}}, "structure": {"cell": {"a": 5.879, "b": 12.037, "c": 3.589, "beta": 106.87}, "sites": [["Cu", "4i", 0.3428, 0, 0.1723], ["Cu", "8j", 0.1573, 0.3489, 0.3341], ["Au", "4g", 0, 0.1618, 0], ["Al", "2c", 0, 0, 0.5]], "relaxed_in": "r²SCAN", "starting_structure": "a calculated one from the Alexandria database"}, "ground_state": {"method": "r²SCAN", "program": "dft", "energy_above_hull_meV_per_atom": 75, "magnetic_order": "none"}, "notes_on_the_results": {"notes": ["By Löwdin's projections in the DFT code, Au's d orbitals hold 9.70 electrons, and dxy + dx²−y² − (dxz + dyz)/2 − dz² is 0.00, with z along the axis of Vzz. These counts move charge from anions to cations, so they compare only between sites with like neighbours, and to about 0.03 electron. A positive imbalance makes Vzz more positive, but uneven p orbitals, which aren't counted, often outweigh it.", "The gradient at Au is less sure than the known error says. Those of linear gold(I) were 11 to 38% too small, and those of square-planar gold(III) up to 1.9 mm/s off, most of all where the measured one is near zero.", "At Cu1, Cu2 and Al, a coarser mesh of k-points may change the gradient by up to a quarter, or by 0.04 × 10²¹ V/m² where it is small."]}, "run_times": {"this_property": ["r²SCAN single point with electric field gradients (9 atoms, 3,456 k-points): 43 s on 16 vCPUs (Intel Xeon).", "r²SCAN single point with electric field gradients on a coarser k-mesh as a check (9 atoms, 1,620 k-points): 2.3 min on 4 vCPUs (Intel Xeon).", "r²SCAN single point (9 atoms, 672 k-points): 17 s on 16 vCPUs (AMD EPYC).", "Together these used 25 vCPU-minutes."]}}